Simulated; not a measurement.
{"fragment": "CHC", "formula": "C2H", "face": "Ru(10-11)", "about": "Part of a network of reactions for the thermal atomic layer deposition of Ru on itself. The slab was cut from the crystal at rev-vdW-DF2's lattice (a = 2.711, c = 4.276 Å), and is 6.5 Å thick, with its lowest 50% of atoms held. In rev-vdW-DF2 its surface energy is 10% above that of the lowest face that was tried, (0001). In rev-vdW-DF2's tests of this slab with Cl, CO and an adatom, a finer k-mesh than the energies' moved an energy of adsorption by up to 0.02 eV (1.0%), a wider cell (where the site was the same) by 0.008 eV (0.4%), and more held layers by 0.09 eV (4.8%), where the percentages are of those energies' mean size.", "method": "Plane-wave PAW DFT. rev-vdW-DF2 made the structures and vibrations, from starts that learned potentials proposed, and r²SCAN+rVV10, optB88-vdW and RPBE are single points on those structures. optB88-vdW is close kin to rev-vdW-DF2, so their agreement shows little, and RPBE has no dispersion, so it binds large fragments too weakly. A star marks what is adsorbed. Each fragment is alone in its cell on a clean face, where a film that grows is crowded and rough. Energies are electronic, with no zero-point energy unless they say so. The slab is Ru56, with its lowest 28 atoms held, in a cell of 0.93 nm² by 22.5 Å, with a dipole correction. Its k-mesh is 2×2 shifted for structures and 3×3 for energies, which are extrapolated from a Gaussian smearing of 0.2 eV. Each energy had a search for lower electronic states. rev-vdW-DF2's also tested for a magnet, and the other methods have spin only where it found one. Free molecules and solids were relaxed in rev-vdW-DF2 too, in cells and meshes of their own, and each method has one cutoff for them and the slab. Atoms count as bonded within 1.22 times the sum of their covalent radii plus 0.1 Å, and hollows of different stacking aren't told apart. Wavenumbers are with the slab held still, so by the reduced mass the stretch of a bond to one of its atoms is too low, by up to about half where that atom is much the lighter.", "search": "The learned potential PET-MAD relaxed 40 starts, which were made by docking it at random sites. It then tried 16 changes to the lowest. Another learned potential relaxed 96 more starts. DFT relaxed 3 of the proposed structures.", "known_errors": ["Against 9 binding energies of H, O and small molecules on Ru, Rh and Ir, derived from measurements, the mean absolute error was 0.33 eV (29% of the mean size) in rev-vdW-DF2, 0.49 (43%) in r²SCAN+rVV10, 0.33 (29%) in optB88-vdW and 0.29 (25%) in RPBE. In rev-vdW-DF2, all of them were too strong. RPBE's error is mostly that of NH₃ and two alkanes, which it binds too weakly or not at all. In rev-vdW-DF2, 7 differences between them of over 0.2 eV (0.61 on average) were 25% off, and 100% had the right sign. So rev-vdW-DF2 missed our pass mark (0.2 eV and 25%, with differences under 50% off and 85% right in sign). Trends between faces are barely tested. No measured case had a halogen, a precursor or a large ligand, or was on Mo or a compound.", "A random 75 early fragments were searched again, about three times as hard and from another seed. In rev-vdW-DF2 that found a state over 0.1 eV lower (3% of a mean formation energy) in 6 of them, by at most 0.8 eV. The larger ones among them had had about 50 to 65 starts on PET-MAD, where later ones have 112."], "formation_energy_eV": {"reaction": "2 CH4(g) → CHC* + 3.5 H2(g)", "rev-vdW-DF2": 1.5, "r²SCAN+rVV10": 1.64, "optB88-vdW": 1.66, "RPBE": 2.25, "range": "0.75 eV, 43% of their mean size (0.16 eV without RPBE)", "signs": "agree"}, "in_rev-vdW-DF2": {"bonded": "C to 4 Ru; C to 2 Ru", "bonds_to_the_slab_Å": {"C1–Ru(s)": [2.12, 2.13, 2.17, 2.18], "C2–Ru(s)": [2.14, 2.15]}, "own_bonds_Å": {"C1–C2": 1.39, "C2–H3": 1.09}, "bader_charge_e": -0.78, "bader_charges_e": {"C1": -0.53, "C2": -0.35, "H3": 0.1}, "work_function_eV": {"clean": 5.2, "with_it": 4.97}, "d_band_centre_of_the_bonded_atoms_when_clean_eV": -1.38, "largest_move_of_a_slab_atom_Å": 0.06, "wavenumbers_cm-1": "236 269 362 402 460 685 875 1209 3079", "poses_and_their_eV_above_it_on_the_structures_mesh": [["C to 4 Ru; C to 2 Ru", 0.0], ["C to 4 Ru; C to 2 Ru", 0.08]], "structure_Å": "C1 0.00 0.00 0.86; C2 1.28 0.02 1.41; H3 1.64 0.02 2.44; Ru(s) 1.29 -1.34 -0.26; Ru(s) 1.28 1.36 -0.26; Ru(s) -1.40 1.38 0.04; Ru(s) -1.40 -1.36 0.05"}, "run_times": ["a search for a fragment's poses with the learned potential PET-MAD (59 atoms): 87 s on 16 vCPUs (AMD EPYC).", "relaxations with a learned potential, and not DFT (59 atoms): 9 s on one shared H100.", "rev-vdW-DF2 relaxation of a slab, 4 runs (56 to 59 atoms): 27 to 60 s each on 16 vCPUs (AMD EPYC).", "rev-vdW-DF2 single point on a slab, with a search for lower electronic states, 3 runs (56 to 59 atoms): 19 to 218 s each on 16 vCPUs (AMD EPYC).", "r²SCAN+rVV10 single point on a slab, with a search for lower electronic states, 2 runs (56 to 59 atoms): 133 to 134 s each on 16 vCPUs (AMD EPYC).", "optB88-vdW single point on a slab, with a search for lower electronic states, 2 runs (56 to 59 atoms): 45 to 115 s each on 16 vCPUs (AMD EPYC, Intel Xeon).", "RPBE single point on a slab, with a search for lower electronic states, 2 runs (56 to 59 atoms): 46 to 65 s each on 16 vCPUs (AMD EPYC, Intel Xeon).", "rev-vdW-DF2 force constants of an adsorbate by finite differences in the DFT code (59 atoms): 771 s on 16 vCPUs (Intel Xeon)."]}